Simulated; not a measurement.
{"film": "amorphous In–Ga oxide (In:Ga = 1:5)", "defect": "one added H", "method": "Plane-wave PAW DFT in VASP 6.6.1, with the potentials In_d, Ga_d_GW, Zn, O and H, at 450 eV, in a periodic amorphous cell of about 72 metal atoms, made self-consistent at the one k-point (¼, ¼, ¼). Each run begins with a rough one in PBEsol, which in a charged cell gives a BRMIX warning, as it starts from neutral atoms. Every run is a single point at a structure that r²SCAN relaxed in our DFT code, in a cell that a learned potential had quenched. A defect's structure is a minimum from a search about one site. It needn't be the lowest there, nor its charge the stable one. The cell has one defect for about 100 O, and a uniform background cancels any charge. Its O are matched to the perfect film's by the least movement, which also names any vacant site, and a distance from the defect is from the nearest of that site and its H. r²SCAN and LAK are meta-GGAs, and HSE06 is a screened hybrid. A quadrupole coupling, as NMR sees it, is C_Q = eQV_zz/h, where V_zz is the largest principal value in size of the electric field gradient at the nucleus, with the atoms at rest and no spin. η is that tensor's asymmetry, from 0 to 1, and near 1 the sign of C_Q means little. Q is 2.85783 for ²H, −25.58 for ¹⁷O, 772 for ¹¹⁵In, 107 for ⁷¹Ga and 122 for ⁶⁷Zn, in mb (Pyykkö, Mol. Phys. 116, 1328, 2018), the last good to 8%. The cores are frozen, so their polarisation is left out. The atoms described are any H, any hydroxyl's O, the nearest metal to any H on metal and, where electrons are trapped, the nearby metal or pair of metals whose spheres gain most s electrons in r²SCAN. Beside an H, those must also match the metals that hold the electrons in our DFT code. If that leaves no O or no metal, the most changed one is added, which is that within 4 Å whose 1s level the defect moves most, up or down. In, Ga and Zn count as bonded to O within 2.65, 2.35 and 2.5 Å, and to H within 2.45, 2.2 and 2.25, and H to O within 1.3.", "film's_making": "The film is modelled by 8 cubic, periodic and stoichiometric cells of 180 atoms, with no surface and no hydrogen of their own. A learned potential cooled each from a melt, at 10 K/ps from 1,900 to 700 K, at no pressure. r²SCAN relaxed the cells to zero pressure, though a cube keeps a shear stress of about 1 GPa, and aged them: it put a vacancy (neutral, and +2) or a proton at each O, or a hydride beside each metal atom, relaxed, undid that and relaxed again, and kept any form that was over 0.04 eV lower with no O–O or metal–metal bond. A wider search can still find lower ones. A sputtered or ALD film isn't made so, and its structure may differ.", "known_errors": "Against PySCF's r²SCAN with all electrons in 11 small molecules, the gradients at In, Ga and Zn were on average 10 to 12% too small with the usual potentials, and 2 to 4% with semicore ones, which free the next s and p shells. With either they were about 4% too small at O, and 3% too large at H. In four cells of amorphous InGaZnO₄, semicore potentials raised In's by 10%, Ga's by 9% and Zn's by 4%. No value here is corrected for that. In five defects' cells with the usual potentials, a cutoff of 600 eV or four k-points moved an element's in r²SCAN by under 1% on average. No larger cell was tried, and no second code has repeated a film.", "lab_check": "Against seven measured couplings of Zn, Ga and O in crystalline oxides and hydroxides, r²SCAN's median miss was 20%, which misses our bar of 15%, LAK's 20% and HSE06's 18%. r²SCAN's were 20 to 26% too small at three Ga, 43% at the one Zn, and up to 17% too large at three O. With semicore potentials, which we tried afterwards, its median miss was 18%. We found none at In or H, or in a film.", "series": "Quadrupole couplings: added H atoms in amorphous In–Ga oxide (In:Ga = 1:5)", "cell": {"name": "cell 2, site 84", "atoms_with_no_defect": "In12 Ga60 O108", "side_Å": 12.98, "film's_density_g/cm³": 5.5}, "charge": "−1", "hydrogen_is": "H on metal", "atoms_within_4_Å_of_the_defect_or_described_below,_by_their_numbers_in_this_cell,_xyz_in_Å": "H 180: 0.00 0.00 0.00; Ga 22: -0.77 0.67 1.18; Ga 60: -0.57 -1.94 -0.04; O 158: -0.89 1.25 -1.74; Ga 58: 0.88 1.66 -1.46; O 178: 2.07 1.31 -0.03; O 143: 0.32 -1.67 -1.80; O 160: -1.47 -1.30 1.51; O 83: 0.51 0.29 2.57; O 93: 1.23 -2.19 0.91; O 137: -2.22 -1.41 -0.94; O 156: -2.43 1.39 1.19; O 84: 0.15 2.67 1.51; In 5: -1.44 -0.58 -2.72; Ga 44: 1.25 -1.38 2.57; Ga 24: 1.62 1.79 2.46; O 167: 1.76 0.87 -2.90; O 123: -0.72 -3.76 -0.60; In 8: 1.83 -1.25 -3.19; O 122: 0.87 3.55 -1.38; Ga 43: 3.81 0.86 0.30", "about_this_form": ["A wider search in r²SCAN has since found a lower form at this site and charge.", "This form came from a search for H on metal, which usually isn't the lowest at this charge: in r²SCAN a hydroxyl beside a metal–metal bond is often lower."], "nuclei": [{"nucleus": "²H of atom 180", "is": "an H on metal", "neighbours_(and_how_many_O_each_metal_has)": "Ga at 1.56 Å (4 O), Ga at 2.03 Å (5 O); nearest O at 2.32 and 2.45 Å", "C_Q_MHz": {"r²SCAN": 0.069, "LAK": 0.071, "HSE06": 0.069}, "η": {"r²SCAN": 0.52, "LAK": 0.51, "HSE06": 0.54}}, {"nucleus": "¹⁷O of atom 158", "is": "the most changed O within 4 Å", "neighbours_(and_how_many_O_each_metal_has)": "Ga at 1.85 Å (4 O), Ga at 1.99 Å (5 O), In at 2.15 Å (6 O)", "from_the_defect_Å": 2.32, "in_the_perfect_film": "Ga at 1.84 Å (4 O), Ga at 1.87 Å (5 O), In at 2.39 Å (6 O)", "moved_from_there_Å": 1.1, "in_the_perfect_film_in_r²SCAN": {"C_Q_MHz": 5.71, "η": 0.48}, "C_Q_MHz": {"r²SCAN": 5.76, "LAK": 5.46, "HSE06": 5.94}, "η": {"r²SCAN": 0.84, "LAK": 0.86, "HSE06": 0.83}}, {"nucleus": "⁷¹Ga of atom 22", "is": "the nearest metal to an H on metal", "neighbours": "O at 1.80, 1.93, 2.11 and 2.23 Å; H at 1.56 Å; nearest metal Ga at 2.89 Å", "from_the_defect_Å": 1.56, "in_the_perfect_film": "O at 1.81, 1.87, 1.93, 2.10 and 2.22 Å; nearest metal Ga at 2.98 Å", "moved_from_there_Å": 0.24, "in_the_perfect_film_in_r²SCAN": {"C_Q_MHz": 25.6, "η": 0.52}, "C_Q_MHz": {"r²SCAN": -34.0, "LAK": -34.4, "HSE06": -35.1}, "η": {"r²SCAN": 0.86, "LAK": 0.87, "HSE06": 0.86}}], "other_atoms_within_4_Å": {"columns": "the atom (and its neighbours), its distance from the defect in Å, C_Q in MHz in the perfect film in r²SCAN, the same here in r²SCAN, LAK and HSE06, and η here in r²SCAN", "rows": ["Ga 60 (5 O and 1 H, was 5 O) 2.03 -17.3 12.5 12.5 13.0 0.93", "Ga 58 (4 O) 2.38 -6.0 18.2 18.3 18.7 0.96", "O 178 (Ga2, was Ga3) 2.45 -4.98 -6.33 -6.01 -6.55 0.49", "O 143 (In2Ga2) 2.47 -3.06 -2.88 -2.67 -3.00 0.71", "O 160 (Ga3) 2.48 5.35 3.66 3.52 3.73 0.94", "O 83 (Ga3) 2.64 5.12 4.69 4.39 4.85 0.50", "O 93 (Ga3) 2.67 5.66 5.83 5.39 6.07 0.35", "O 137 (InGa2) 2.79 5.29 5.07 4.74 5.26 0.90", "O 156 (In2Ga) 3.04 5.04 5.14 4.71 5.43 0.81", "O 84 (In2Ga2) 3.07 1.77 -1.66 -1.56 1.74 0.97", "In 5 (6 O) 3.13 244 139 138 148 0.54", "Ga 44 (4 O) 3.18 9.1 9.6 9.8 10.0 0.62", "Ga 24 (5 O, was 6 O) 3.44 27.2 25.3 25.5 26.0 0.56", "O 167 (InGa2) 3.50 5.65 6.01 5.65 6.20 0.38", "O 123 (Ga3) 3.88 3.24 3.65 3.44 3.76 0.75", "In 8 (5 O) 3.88 145 168 168 176 0.62", "O 122 (In2Ga2) 3.91 3.39 2.96 2.78 3.05 0.90", "Ga 43 (5 O) 3.92 -25.1 -23.9 -24.0 -25.0 0.12"]}, "run_times": ["r²SCAN ground state, with core levels and field gradients, in VASP, 2 runs (180 to 181 atoms): 600 to 622 s each on 16 vCPUs (Intel Xeon).", "LAK ground state, with core levels and field gradients, in VASP (181 atoms): 882 s on 16 vCPUs (AMD EPYC).", "HSE06 ground state, with core levels and field gradients, in VASP (181 atoms): 3,668 s on 16 vCPUs (Intel Xeon)."]}